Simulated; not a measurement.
{"formula": "SrCu4Si2", "space_group": "I4/mcm", "property": "relaxed structure and formation energy", "method": {"name": "r²SCAN", "program": "dft", "known_error": "On alloys and other crystals with few anions or none in our tests, it missed measured formation enthalpies by 0.05 eV per atom and volumes by 1.5% on average. Its competing phases and elements may have used any of our builds. Put on one zero, their energies agreed within 0.13 meV per atom in nine of ten, but about one magnetic run in fifty ended in another state."}, "notes": ["A learned potential took the relaxation's first steps, and DFT finished it. No distortion of lower symmetry was looked for, except any that an order of spins or orbitals brings, so the crystal may be unstable against one.", "The hull is built from a list of measured and predicted phases of these elements, in the same method. Most of those were relaxed by a learned potential and then loosely by DFT, which in a few left the potential's cell as it was.", "In our tests the cohesive energies of 22 transition metals missed by 0.4 eV per atom on average, and a compound carries its elements' errors in proportion.", "The states at the Fermi level are averaged over about 0.1 eV.", "The formation energy is relative to fcc Sr (ferromagnetic in r²SCAN, unlike the real metal; the moments lower that metal by about 8 meV per Sr atom), fcc Cu and diamond Si."], "structure": {"cell": {"a": 7.724, "c": 7.174}, "sites": [["Sr", "4a", 0, 0, 0.25], ["Cu", "16l", 0.1433, 0.6433, 0.164], ["Si", "8h", 0.3481, 0.8481, 0]], "relaxed_in": "r²SCAN", "before_relaxation": {"source": "a calculated one from the Alexandria database", "space_group": "I4/mcm", "cell": {"a": 7.77, "c": 7.28}, "sites": [["Sr", "4a", 0, 0, 0.25], ["Cu", "16l", 0.1436, 0.6436, 0.1643], ["Si", "8h", 0.348, 0.848, 0]]}}, "values": {"formation_energy_eV_per_atom": -0.238, "energy_above_hull_meV_per_atom": 48, "cohesive_energy_eV_per_atom": 4.05, "band_gap_eV": 0.0, "states_at_fermi_level_per_eV_per_atom": 0.29, "unenhanced_sommerfeld_coefficient_mJ_per_K2_per_mol_of_atoms": 0.68, "density_g_per_cm3": 6.18, "volume_Å3_per_atom": 15.29, "magnetic_order": "none", "dimensions_of_bonding": 3, "is_polar": false, "nearest_neighbours_Å": {"Cu–Cu": 2.35, "Cu–Si": 2.41, "Sr–Cu": 3.03}, "neighbours": {"Sr": "8 Cu at 3.03 Å, 8 Si at 3.44 Å and 2 Sr at 3.59 Å", "Cu": "4 Cu (1 at 2.35, 2 at 2.53 and 1 at 2.64 Å), 4 Si (1 at 2.41, 1 at 2.53 and 2 at 2.57 Å) and 2 Sr at 3.03 Å", "Si": "8 Cu (2 at 2.41, 2 at 2.53 and 4 at 2.57 Å), 1 Si at 3.32 Å and 4 Sr at 3.44 Å"}, "lowest_mixture_of_other_formulas": [{"formula": "SrCu9Si4", "space_group": "I4/mcm", "share_of_atoms": 0.4, "formation_energy_eV_per_atom": -0.243, "structure_is_from": "the Materials Project"}, {"formula": "Sr2CuSi3", "space_group": "Fmmm", "share_of_atoms": 0.343, "formation_energy_eV_per_atom": -0.549, "structure_is_from": "OQMD"}, {"formula": "Cu", "share_of_atoms": 0.257}], "energy_above_that_mixture_meV_per_atom": 48}, "notes_on_the_results": {"notes": ["Another structure of this formula, one from Alexandria in space group Cmmm, lies 5 meV per atom above the crystal, which counts as a tie, and its volume is about 2% larger.", "No lower state came from starting with parallel spins.", "Its electrons could fill whole bands, but these overlap the next by at least 1.36 eV."]}, "run_times": {"relaxation_and_ground_state": ["The learned potential PET-MAD, first guess at the structure, which DFT may not use (14 atoms): 13 s on 4 vCPUs (AMD EPYC).", "r²SCAN single point, 5 runs (14 atoms): from 13 s (192 k-points, light settings) to 29 s (8×8×8 k-mesh) on 4 vCPUs (Intel Xeon), summing to 1.8 min.", "r²SCAN relaxation, 2 runs (14 atoms): 15 s (8×8×8 k-mesh, 4 steps) and 19 s (192 k-points, 5 steps) on 16 vCPUs (Intel Xeon).", "r²SCAN single point with band energies (14 atoms, 6×6×6 k-mesh, bands at 106 k-points): 17 s on 16 vCPUs (Intel Xeon).", "Together these used 22 vCPU-minutes."]}}